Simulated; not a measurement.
{"formula": "KMgCoH6", "space_group": "P312", "property": "band gap", "method": {"name": "HSE06, without phonons or spin–orbit coupling, but for the values that name the coupling", "program": "dft", "known_error": "In our tests on eight compounds of Cr, Fe, Co or Ni without moments, HSE06's gap was always wider than the measured one, by 0.5 to 2.3 eV, about as much as it lay above plain r²SCAN's."}, "notes": ["If this gap lies between the filled and the empty d levels of Co, HSE06 may overstate it, since in pyrite it sets such levels over 1 eV farther apart than GW does (Zhang and Jiang, 2021, Front. Chem. 9, 747972).", "HSE06's band edges were sought on its k-mesh, at points where the ground state's bands lie at or near their edges, and where its own levels pointed to a narrower gap. So a place that symmetry doesn't fix is usually taken from those bands, and is only rough.", "Coordinates of k are in the reciprocal axes of the conventional cell."], "structure": {"cell": {"a": 4.62, "c": 5.619}, "sites": [["K", "1a", 0, 0, 0], ["Mg", "1d", "1/3", "2/3", 0.5], ["Co", "1f", "2/3", "1/3", 0.5], ["H", "6l", 0.4053, 0.0714, 0.6669]], "relaxed_in": "r²SCAN", "starting_structure": "a calculated one from the Alexandria database"}, "values": {"band_gap_eV": 4.28, "gap_type": "indirect", "valence_top_at": "near k = (0, 0, 0.25)", "conduction_bottom_at": "L", "least_direct_gap_eV": 4.52, "least_direct_gap_at": "near k = (0.67, −0.33, 0.42)", "band_gap_with_spin_orbit_eV": 4.22}, "ground_state": {"method": "r²SCAN", "program": "dft", "energy_above_hull_meV_per_atom": 0, "band_gap_eV": 2.62, "magnetic_order": "none"}, "notes_on_the_results": {"notes": ["The gap with spin–orbit coupling is HSE06's, less the 0.06 eV that the coupling takes from the gap in r²SCAN on this structure."]}, "run_times": {"this_property": ["HSE06 single point with band energies (9 atoms, 100 k-points, bands at 5 k-points): 13 s on 16 vCPUs (AMD EPYC).", "r²SCAN+SOC single point with band energies (9 atoms, 100 k-points, with a search for the band edges over many further k-points): 8 s on 16 vCPUs (AMD EPYC).", "Together these used 5.6 vCPU-minutes.", "Of these, the runs added for a study of the band edges with spin–orbit coupling (methods run: r²SCAN+SOC) used 2.1 vCPU-minutes.", "A calculation may also rest on runs that weren't added for it."]}}